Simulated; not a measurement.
{"series": "Core levels of the products of the adsorption of H2 on the close-packed faces of bare metals", "what_changes": "the metal", "about": "These values are gathered from the members' own records, and the series may have further members that aren't given here. A pair of members is compared in the methods that have both. The methods disagree on it if two put it in opposite orders, each by more than any stated margin, and it's otherwise too close to tell if one is within that margin. Signs are counted likewise. A percentage is null where the mean size is within the margin. Agreement between methods doesn't show that they're right.", "quantities": [{"quantity": "shift from the substrate's own line, of a surface atom that the species has changed, in eV", "methods_and_checks": ["Plane-wave PAW DFT in VASP 6.6.1, as the difference of total energies with and without a core hole, corrected on a surface for the hole's periodic images. Each functional takes the same structure, which r²SCAN+rVV10 in our DFT code relaxed, mostly from a learned potential's proposal. Each element's binding energies are tied to one measured line, so the functionals' agreement on their size shows little, and it's their changes between members that test them. The runs have a frozen core, and on our test molecules r²SCAN's 2p shifts of Al, Si, P and S were on average 6 to 7% larger than all-electron PySCF's, by up to 0.6 eV, and some metals' were off by as large a share or more. A small shift whose initial- and final-state parts nearly cancel can be off by a larger one. A member with unlike atoms of an element gives the sort that its note names. Unless the quantity names an element, that atom can be of another element from one member to the next, as the one that binds comes first. Outside metals each face has its own zero, its vacuum level, so a change of binding energy between faces includes that of their potentials, and spectra wouldn't show it as it stands. Members can differ in their site and coverage, and their own records have the known errors."], "members": [{"member": "bare Co(0001)", "note": "2p3/2 of surface Co bonded to 2 H and 9 Co; its own record has a doubt", "r²SCAN": -0.1, "RPBE": -0.16, "PBEsol": -0.18}, {"member": "bare Cu(111)", "note": "2p3/2 of surface Cu bonded to 2 H and 9 Cu", "r²SCAN": -0.07, "RPBE": -0.06, "PBEsol": -0.04}, {"member": "bare Mo(110)", "note": "3d5/2 of surface Mo bonded to 2 H and 10 Mo", "r²SCAN": -0.06, "RPBE": -0.09, "PBEsol": -0.1}, {"member": "bare Ru(0001)", "note": "3d5/2 of surface Ru bonded to 2 H and 9 Ru", "r²SCAN": -0.27, "RPBE": -0.26, "PBEsol": -0.26}, {"member": "bare Rh(111)", "note": "3d5/2 of surface Rh bonded to 2 H and 9 Rh", "r²SCAN": -0.38, "RPBE": -0.39, "PBEsol": -0.4}, {"member": "bare Pd(111)", "note": "3d5/2 of surface Pd bonded to 2 H and 9 Pd", "r²SCAN": 0.19, "RPBE": 0.16, "PBEsol": 0.13}, {"member": "bare W(110)", "note": "4f7/2 of surface W bonded to 2 H and 10 W; its sort is unchecked against measurements", "r²SCAN": -0.15, "RPBE": -0.14, "PBEsol": -0.14}, {"member": "bare Ir(111)", "note": "4f7/2 of surface Ir bonded to 2 H and 9 Ir", "r²SCAN": -0.47, "RPBE": -0.45, "PBEsol": -0.45}], "agreement": {"margin": 0.1, "all methods": {"on_each_member's_sign": {"agree": 5, "disagree": 0, "too_close_to_tell": 3}, "on_each_pair's_order": {"agree": 20, "disagree": 0, "too_close_to_tell": 8}}, "RPBE against r²SCAN": {"on_each_member's_sign": {"agree": 5, "disagree": 0, "too_close_to_tell": 3}, "on_each_pair's_order": {"agree": 20, "disagree": 0, "too_close_to_tell": 8}, "mean_difference": -0.01, "mean_absolute_difference_as_percent_of_the_mean_size": 10.7, "mean_absolute_difference_in_changes_between_members_as_percent_of_their_mean_size": 13.1}, "PBEsol against r²SCAN": {"on_each_member's_sign": {"agree": 5, "disagree": 0, "too_close_to_tell": 3}, "on_each_pair's_order": {"agree": 20, "disagree": 0, "too_close_to_tell": 8}, "mean_difference": -0.0163, "mean_absolute_difference_as_percent_of_the_mean_size": 16.0, "mean_absolute_difference_in_changes_between_members_as_percent_of_their_mean_size": 19.7}}}]}